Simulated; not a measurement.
{"material": "amorphous C₈₇B₁₃ at 2.632 g/cm³", "family": "covalent amorphous films", "design": {"base": "C", "second": "B", "second_percent": 13, "third": null, "third_percent": 0, "fourth": null, "fourth_percent": 0, "packing": 79}, "nominal_atomic_percent": {"B": 13.0, "C": 87.0}, "method": "One cell of this glass, which learned potentials quenched from the melt and DFT then relaxed. One cell's values scatter about the glass's. Springs hindered gas molecules from forming while it was hot, and where there is Si they also hinder any O from bonding to C or H. The density is an input. So fast a quench leaves far more dangling bonds than a real film has, and the composition may really crystallise or unmix. VASP then calculated the cells in r²SCAN+rVV10 at one k-point, without spin. A cell counts as relaxed if no force is over 0.15 eV/Å. A learned potential proposes how the ions follow a strain or a field, and directions in which it slides are pinned. That can leave one cell's modulus a fifth too high. The moduli are Voigt's averages, an upper bound. Neighbours are counted within 0.4 Å of the sum of their covalent radii but not across four-membered rings, and their means are over the atoms other than hydrogen. The mean bond length averages each kind of bond's median, and leaves out bonds to hydrogen. The formation energy is from the elements' crystals and molecules, whose runs had their own cutoff and k-meshes, with no correction. The electrons' responses are plain r²SCAN's. The spectrum is of independent electrons on a finer mesh, with the empty bands raised by HSE06's shift. The index is at 633 nm, from ε∞ in a finite field, with that spectrum's dispersion. A defect's absorption can pull a cell's index below √ε∞.", "check_against_measurements": {"summary": "Against measurements on deposited films, at their measured densities, this method's mean error, and its root-mean-square error in a change, were: Young's modulus 15% high and 31% (9 cases, and 4 with no value); index 31% high and 76% (10 cases, and 7 with no value); dielectric constant κ 4% low and 23% (13 cases, and 1 with no value). Over amorphous materials of all sorts, they were 1% high and 2% for 50 bond lengths, and 1% high and 13% for 53 coordination numbers. The index did no better than predicting no change. No formation energy or thermal conductivity was compared.", "properties": {"Young's modulus": {"bar": "missed, with an error in a change of 31%, against a bar of 22% and 143% for predicting no change", "least_change_taken_as_resolved": "37%"}, "dielectric constant κ": {"bar": "missed, with an error in a change of 23%, against a bar of 15% and 40% for predicting no change", "least_change_taken_as_resolved": "27%"}, "mean bond length": {"bar": "missed, with an error in a change of 2.7% among films, against a bar of 2% and 22% for predicting no change", "least_change_taken_as_resolved": "4%"}, "mean coordination number": {"bar": "missed, with an error in a change of 13% (15% among films), against a bar of 10% and 69% for predicting no change", "least_change_taken_as_resolved": "17%"}}, "failed": {"refractive index": "an error in a change of 76%, against a bar of 3.5% and 18% for predicting no change"}}, "atoms_in_the_cell": {"B": 14, "C": 90}, "density_g_per_cm3": 2.632, "youngs_modulus_gpa": 416.682, "mean_coordination": 3.423, "mean_bond_length_angstrom": 1.531, "formation_energy_ev_per_atom": 0.539, "pressure_gpa": 0.917, "bulk_modulus_gpa": 249.62, "shear_modulus_gpa": 170.521, "hse06_gap_between_levels_at_gamma_ev": 0.493, "failures": ["It gave no response to a field. Its ε∞ was very uneven or far too large, as a level in the gap can make it, and is left out."], "structure_from_the_learned_potential": {"cubic_cell_side_angstrom": 9.195, "positions_angstrom": {"B": [[6.321, 2.945, 5.283], [5.753, 6.055, 2.057], [7.293, 7.745, 2.775], [2.21, 5.407, 1.773], [8.563, 9.055, 8.892], [3.405, 8.32, 3.76], [0.041, 6.316, 8.041], [9.109, 1.768, 6.046], [0.773, 4.491, 7.358], [4.447, 1.578, 4.728], [0.249, 7.951, 7.619], [0.121, 2.222, 8.008], [4.379, 3.175, 7.093], [5.099, 2.66, 0.272]], "C": [[3.571, 5.317, 5.417], [6.555, 2.397, 9.012], [0.178, 6.364, 4.244], [6.996, 1.21, 1.982], [2.85, 6.293, 6.335], [0.686, 8.038, 0.088], [3.288, 5.617, 0.795], [2.056, 7.736, 4.572], [4.35, 8.878, 0.908], [2.463, 8.524, 2.413], [7.325, 6.47, 5.418], [1.657, 2.222, 7.516], [5.952, 7.036, 3.363], [6.685, 0.508, 5.394], [6.862, 2.727, 7.642], [2.026, 2.182, 4.476], [3.621, 0.326, 5.105], [2.628, 8.66, 7.975], [6.74, 8.147, 7.253], [7.929, 4.989, 5.45], [5.547, 5.984, 6.731], [1.129, 5.344, 8.71], [5.029, 5.854, 5.47], [3.295, 3.737, 6.039], [8.913, 8.637, 4.966], [6.425, 1.886, 3.044], [1.535, 2.322, 3.012], [2.359, 5.717, 3.218], [2.595, 5.655, 8.747], [7.026, 4.14, 3.218], [2.101, 0.836, 5.162], [0.803, 5.417, 1.086], [8.426, 7.345, 4.727], [1.414, 6.782, 3.625], [7.108, 4.042, 4.605], [4.824, 7.971, 3.118], [3.753, 3.801, 3.655], [3.929, 2.704, 8.477], [1.17, 8.963, 4.464], [1.133, 7.71, 2.449], [7.871, 4.76, 2.177], [3.26, 5.09, 4.006], [5.86, 3.015, 6.735], [5.899, 8.939, 6.219], [9.137, 5.142, 4.673], [2.105, 8.485, 0.038], [2.968, 8.712, 1.121], [5.226, 8.708, 2.0], [1.432, 0.945, 6.53], [5.443, 5.605, 9.007], [1.767, 3.481, 6.513], [3.465, 2.858, 4.728], [7.291, 8.329, 0.534], [0.658, 3.599, 3.01], [3.35, 5.94, 7.651], [7.195, 5.79, 1.312], [6.005, 6.399, 4.644], [8.258, 2.967, 7.216], [6.727, 8.949, 1.846], [7.726, 5.732, 7.885], [1.603, 8.538, 6.959], [4.673, 5.719, 0.998], [3.99, 8.848, 7.652], [1.006, 9.109, 2.982], [6.032, 3.247, 2.679], [7.48, 1.83, 0.668], [4.745, 5.768, 7.804], [2.016, 2.176, 0.741], [9.184, 4.472, 1.973], [2.172, 7.428, 5.98], [6.23, 8.311, 8.654], [6.839, 5.525, 9.082], [4.962, 3.18, 1.682], [3.732, 3.243, 2.314], [8.124, 8.773, 7.23], [6.879, 6.586, 6.863], [0.993, 2.933, 5.281], [0.769, 1.52, 1.023], [7.977, 7.115, 1.445], [2.563, 2.597, 1.956], [0.795, 1.175, 2.386], [8.162, 0.434, 5.81], [0.532, 3.926, 4.308], [4.445, 9.037, 6.309], [8.4, 4.528, 6.885], [2.605, 2.373, 8.66], [0.332, 7.111, 1.258], [4.916, 8.746, 8.787], [6.061, 1.553, 4.479], [8.852, 1.443, 0.097]]}}, "structure_relaxed_by_dft": {"cubic_cell_side_angstrom": 9.195, "positions_angstrom": {"B": [[6.317, 2.934, 5.307], [5.744, 6.089, 2.041], [7.272, 7.772, 2.736], [2.195, 5.373, 1.761], [8.624, 9.016, 9.083], [3.412, 8.297, 3.716], [0.037, 6.339, 8.109], [9.177, 1.714, 6.029], [0.792, 4.437, 7.351], [4.452, 1.56, 4.735], [0.252, 8.013, 7.636], [0.086, 2.253, 8.019], [4.348, 3.129, 7.057], [5.077, 2.714, 0.239]], "C": [[3.623, 5.308, 5.378], [6.532, 2.481, 9.027], [0.215, 6.333, 4.256], [6.94, 1.325, 2.004], [2.857, 6.262, 6.308], [0.694, 8.018, 0.116], [3.269, 5.626, 0.782], [2.099, 7.721, 4.566], [4.378, 8.895, 0.926], [2.486, 8.535, 2.425], [7.352, 6.461, 5.421], [1.64, 2.216, 7.497], [5.956, 7.048, 3.366], [6.691, 0.493, 5.374], [6.838, 2.805, 7.672], [2.055, 2.172, 4.439], [3.643, 0.342, 5.182], [2.652, 8.642, 7.989], [6.76, 8.182, 7.268], [7.931, 4.976, 5.441], [5.563, 6.007, 6.737], [1.127, 5.325, 8.69], [5.06, 5.864, 5.467], [3.315, 3.707, 5.993], [8.945, 8.61, 4.941], [6.28, 1.957, 3.069], [1.523, 2.292, 2.993], [2.399, 5.632, 3.216], [2.591, 5.651, 8.729], [6.958, 4.115, 3.226], [2.112, 0.819, 5.154], [0.784, 5.381, 1.08], [8.488, 7.307, 4.774], [1.463, 6.73, 3.637], [7.095, 4.023, 4.607], [4.849, 8.01, 3.146], [4.021, 3.739, 3.569], [3.904, 2.674, 8.444], [1.191, 8.938, 4.442], [1.138, 7.665, 2.458], [7.822, 4.703, 2.178], [3.379, 5.08, 3.945], [5.842, 2.996, 6.736], [5.912, 8.95, 6.228], [9.122, 5.104, 4.659], [2.133, 8.445, 0.046], [2.983, 8.692, 1.126], [5.248, 8.776, 2.032], [1.436, 0.92, 6.509], [5.43, 5.67, 9.007], [1.777, 3.457, 6.491], [3.489, 2.824, 4.67], [7.33, 8.349, 0.595], [0.614, 3.555, 3.007], [3.35, 5.919, 7.627], [7.183, 5.776, 1.331], [6.037, 6.419, 4.656], [8.244, 3.054, 7.284], [6.769, 9.025, 1.903], [7.742, 5.754, 7.886], [1.62, 8.537, 6.968], [4.651, 5.756, 0.999], [4.013, 8.822, 7.681], [1.022, 9.065, 2.949], [5.686, 3.385, 2.857], [7.421, 1.886, 0.689], [4.741, 5.798, 7.8], [1.958, 2.201, 0.713], [9.146, 4.428, 1.972], [2.186, 7.41, 5.978], [6.282, 8.349, 8.676], [6.836, 5.556, 9.083], [4.874, 3.212, 1.61], [3.66, 3.246, 2.236], [8.148, 8.722, 7.125], [6.901, 6.582, 6.87], [0.988, 2.893, 5.266], [0.713, 1.541, 1.009], [7.989, 7.088, 1.479], [2.5, 2.611, 1.925], [0.76, 1.161, 2.362], [8.173, 0.403, 5.795], [0.505, 3.88, 4.299], [4.452, 9.023, 6.337], [8.414, 4.543, 6.888], [2.573, 2.367, 8.639], [0.339, 7.049, 1.277], [4.951, 8.757, 8.809], [6.034, 1.552, 4.497], [8.786, 1.399, 0.077]]}}, "run_times": ["melt and quenches on learned NEPs in LAMMPS, and an anneal on PET-MAD-S 1.6, 6 runs (97 to 104 atoms): 5,651 to 6,337 s each on 4 vCPUs (AMD EPYC).", "r²SCAN+rVV10 relaxation in VASP, 3 runs (103 to 104 atoms): 399 to 727 s each on 16 vCPUs (AMD EPYC, Intel Xeon).", "r²SCAN response to a field in VASP, with no result: 43 s on 16 vCPUs (AMD EPYC).", "r²SCAN+rVV10 elastic constants in VASP, 3 runs (103 to 104 atoms): 629 to 906 s each on 16 vCPUs (AMD EPYC, Intel Xeon).", "HSE06 levels in VASP, 2 runs (104 atoms): 109 to 189 s each on 16 vCPUs (AMD EPYC).", "r²SCAN optical spectrum in VASP, 2 runs (104 atoms): 221 to 281 s each on 16 vCPUs (AMD EPYC).", "r²SCAN response to a field in VASP (104 atoms): 1,286 s on 16 vCPUs (AMD EPYC).", "r²SCAN+rVV10 force constants in VASP (104 atoms): 713 s on 16 vCPUs (AMD EPYC)."]}